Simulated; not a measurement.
{"molecule": "RuHF2", "what": "The cross section and rate for the ionisation of difluorohydridoruthenium by electrons, with its polarisability, in the gas", "formula": "HF2Ru", "about": "Each species is calculated as one molecule in vacuum, in its lowest form found. Molecules are chosen to fill series, and some have never been made.", "series": ["The ions of MHF2, in the gas", "The ions of RuF2X, in the gas", "The ions of RuHₙF2, in the gas", "The ions of RuH₃₋ₙFₙ, in the gas", "The ions of RuHFₙ, in the gas"], "method": {"structure": "The lowest form found of the neutral, a quartet, from starts that the learned potential OrbMol-v2 proposed. It was relaxed in ωB97X-D3(BJ), in PySCF.", "cross_section": "The binary-encounter-Bethe (BEB) model of Kim and Rudd (Phys. Rev. A 50, 3954), a formula with no fitted constant, on the binding and kinetic energies of Hartree–Fock orbitals from PySCF 2.15.1. Those are in def2-TZVP. The level with the largest share (100%) of the orbital that ωB97X-D3(BJ)'s ion lacks is moved to ωB97M-V's vertical ionisation energy, as is any that lies above that, and the others keep Hartree–Fock's energies, which are often too deep. The rates depend strongly on those levels, so they're rougher than the peak. It's the total over all the ions that a collision gives, but leaves out excitation followed by autoionisation. Orbitals of like energies are listed together. Atoms beyond Ne have that basis uncontracted, and SBKJC core potentials, after Huo and Kim (Chem. Phys. Lett. 319, 576). Ionisation from those cores is left out.", "on_G₀W₀'s_levels": "The same sum, on ωB97X-D3(BJ)'s orbitals in that basis, with their binding energies from PySCF's G₀W₀ (density-fitted, by analytic continuation), and with no level moved. Each estimates a band of the photoelectron spectrum, without spin–orbit coupling, though beyond about 20 eV a real band often breaks up into satellites. Levels that DFT puts deeper than 40 eV only keep DFT's energies, and are marked so. A level's make-up is Löwdin's, in the free atoms' orbitals. Each spin has levels of its own, which only roughly stand for the ion's multiplets.", "dipole_and_polarisability": "ωB97M-V without its VV10 term, in PySCF, with all electrons in x2c-TZVPPall and diffuse functions. The polarisability is the electronic part alone, from the dipole in small static fields."}, "checks_against_measurements": ["On 1 measured peak cross section of a transition metal's compound, BEB on Hartree–Fock's levels is off by 0.30 Å² (2.0%), but that is too few to judge. BEB on G₀W₀'s levels is off by 9.7%.", "The rates, and the cross sections away from the peak, aren't checked.", "On 23 measured first photoelectron bands of transition metals' compounds (mostly closed shells), G₀W₀ is off by a mean of 0.25 eV (2.6%) and at most 0.7 eV, which passes the limit of 5% that was set beforehand. Their deeper levels aren't checked.", "On 16 measured polarisabilities (of hydrides, halides, three metallocenes and OsO4), ωB97M-V is off by a mean of 0.31 Å³ (3.6%), which passes the limit of 6% that was set beforehand, as do its trends. It had no case like this one, so this counts as unchecked."], "vertical_ionisation_energy_eV": {"ωB97M-V": 10.87, "PBE0-D3(BJ)": 10.67, "r²SCAN-D4": 10.42, "B2GP-PLYP-D3(BJ)": 10.73, "CCSD(T)": 10.71}, "Hartree–Fock_orbitals_[binding_eV,kinetic_eV,electrons]": [[12.4, 47.8, 1], [13.1, 69.8, 1, "moved to the ionisation energy"], [14.2, 91.7, 2], [14.7, 30.5, 1], [15.3, 72.0, 1], [16.1, 80.0, 3], [16.4, 80.2, 3], [16.5, 62.6, 1], [17.0, 82.2, 2], [18.4, 79.0, 1], [19.2, 71.8, 2], [19.5, 77.6, 1], [41.0, 106.6, 3], [41.7, 104.7, 1], [59.8, 60.5, 3], [66.2, 60.1, 2], [67.5, 60.6, 1], [87.9, 37.6, 1], [93.5, 37.3, 1], [714.1, 1013.4, 4]], "BEB_cross_section_Å²": {"12 eV": 0.0363, "15 eV": 0.249, "20 eV": 1.29, "30 eV": 3.39, "50 eV": 5.43, "70 eV": 6.21, "100 eV": 6.55, "200 eV": 5.9, "500 eV": 3.85, "1000 eV": 2.44}, "its_peak": {"eV": 106, "Å²": 6.55}, "BEB_rate_coefficient_for_Maxwellian_electrons_m³_per_s": {"kT = 2 eV": {"value": 4.4e-17, "with_the_methods'_highest_and_lowest_ionisation_energies": [4.4e-17, 5e-17]}, "kT = 3 eV": {"value": 5.2e-16, "with_the_methods'_highest_and_lowest_ionisation_energies": [5.2e-16, 5.5e-16]}, "kT = 5 eV": {"value": 4.7e-15, "with_the_methods'_highest_and_lowest_ionisation_energies": [4.7e-15, 4.9e-15]}, "kT = 10 eV": {"value": 3.2e-14, "with_the_methods'_highest_and_lowest_ionisation_energies": [3.2e-14, 3.3e-14]}}, "on_G₀W₀'s_levels": {"G₀W₀_levels_[binding_eV,kinetic_eV,electrons,make-up]": [[10.6, 67.9, 1, "99% Ru 4d"], [11.2, 53.0, 1, "50% Ru 4d"], [11.4, 90.6, 2, "58% Ru 4d, 40% F 2p"], [12.1, 69.4, 1, "99% Ru 4d"], [13.3, 41.9, 1, "42% H 1s, 34% Ru 4d"], [14.0, 77.6, 2, "92% F 2p"], [14.3, 49.1, 1, "64% Ru 4d, 31% H 1s"], [14.4, 87.9, 1, "98% F 2p"], [14.7, 75.9, 2, "82% F 2p"], [14.8, 84.9, 3, "98% F 2p"], [16.1, 72.4, 2, "60% F 2p, 40% Ru 4d"], [16.5, 79.7, 1, "74% F 2p, 21% Ru 4d"], [17.1, 79.5, 1, "68% F 2p, 27% Ru 4d"], [35.4, 108.3, 3, "95% F 2s"], [36.0, 106.1, 1, "89% F 2s"], [54.2, 60.5, 3, "99% Ru 4p", "DFT's"], [56.4, 60.5, 2, "100% Ru 4p", "DFT's"], [57.6, 60.4, 1, "98% Ru 4p", "DFT's"], [77.8, 37.6, 1, "98% Ru 4s", "DFT's"], [80.1, 37.6, 1, "98% Ru 4s", "DFT's"], [673.1, 1012.9, 4, "100% F 1s", "DFT's"]], "BEB_cross_section_Å²": {"12 eV": 0.106, "15 eV": 0.668, "20 eV": 2.33, "30 eV": 4.79, "50 eV": 7.04, "70 eV": 7.86, "100 eV": 8.13, "200 eV": 7.14, "500 eV": 4.58, "1000 eV": 2.88}, "its_peak": {"eV": 98, "Å²": 8.13}, "BEB_rate_coefficient_for_Maxwellian_electrons_m³_per_s": {"kT = 2 eV": 1e-16, "kT = 3 eV": 1e-15, "kT = 5 eV": 8e-15, "kT = 10 eV": 4.7e-14}, "agreement": "Its first level, at 10.61 eV, is 2% below ωB97M-V's vertical ionisation energy. Its peak is 24% above that on Hartree–Fock's levels, and its rate at kT = 3 eV is 101% above theirs."}, "in_ωB97M-V": {"dipole_moment_D": 0.55, "mean_polarisability_Å³": 5.23}, "atoms_in_ωB97X-D3(BJ)_Å": "Ru 0.000 0.000 0.000; H 0.314 0.936 -1.200; F 1.658 0.175 0.811; F -1.735 -0.393 -0.522", "run_times": ["ωB97X-D3(BJ) relaxations of a neutral species, with its vibrations, and its single points in four functionals and with spin–orbit coupling, and its ions at that structure, its Hartree–Fock orbitals and its dipole in small fields, in PySCF (4 atoms): 388 s on 4 vCPUs (AMD EPYC).", "ωB97X-D3(BJ) single points of a neutral and its cation, with the neutral's Hartree–Fock orbitals and G0W0 levels, in PySCF (4 atoms): 26 s on 4 vCPUs (Intel Xeon)."]}